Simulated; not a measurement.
{"formula": "K2CdFeCl6", "space_group": "P-1", "property": "orbital make-up of the electronic states", "method": {"name": "r²SCAN+U+rVV10 (U = 2.5 eV on Fe), with Löwdin's projections of the states", "program": "our DFT code", "known_error": "In our tests on eleven compounds of Cr to Ni, VASP's U, which acts on other orbitals than our DFT code's, gave the d states 1 to 9 points more of the valence edge, in one made the lowest empty state another band's, and moved the d states' centre up by up to 0.4 eV and the anion's p down by up to 0.6 in the five where those were compared, while another choice of orbitals often changes a share by 10 to 60% of itself."}, "notes": ["Our DFT code projects the states on free atoms' orbitals, made orthogonal by Löwdin's method, and our own script averages over energy, so counts and shares are approximate.", "A shell's centre is the mean energy of the middle 80% of its filled states, over all its element's atoms, and its marks are the means around their 10% and 90% points. Its count includes its share of the bonds, so a formally empty shell has one too.", "In our tests against measurement (in arXiv:1505.05245 and arXiv:2007.11150), r²SCAN put the d states of Zn and Cd 1.6 to 3.2 eV too high.", "Energies are from the valence-band top, and states are counted down to −12 eV, or −17 for K 3p, Cd 4d and Cl 3p. A shell may have gaps between its marks, so its centre is a mean and needn't be a level. Weight in a distant band can pull a mark far out, and the centre too.", "The U lowers the filled states of the shell that it acts on and raises the empty ones, so these figures depend on its size.", "The shares of the highest filled and the lowest empty state are means over any states that are degenerate with them. Those within 0.3 eV can differ, since a flatter band nearby can outweigh that state.", "The rest of the states lies in shells that aren't named, such as most elements' outer s, or in no orbital, as between the atoms. Most metals' empty p shells aren't projected on, so their neighbours' counts and shares take in part of that weight.", "The remaining notes are on the crystal's structure and ground state.", "In our tests on five chlorides and bromides, the gap in r²SCAN with a U was up to 1.5 eV too narrow.", "r²SCAN+U+rVV10 can choose the wrong magnetic order, or give one to a crystal that really has none.", "With a U, an order of the d orbitals can distort a crystal far more than it really does."], "caution": "The crystal's structure or ground state is in some doubt; see the notes after the results.", "structure": {"cell": {"a": 6.899, "b": 6.961, "c": 7.107, "alpha": 119.03, "beta": 118.76, "gamma": 90.39}, "sites": [["K", "2i", 0.2505, 0.7467, 0.5016], ["Cd", "1a", 0, 0, 0], ["Fe", "1e", 0.5, 0.5, 0], ["Cl", "2i", 0.1944, 0.3203, 0.9947], ["Cl", "2i", 0.2528, 0.2632, 0.5084], ["Cl", "2i", 0.3216, 0.8112, 0.0088]], "relaxed_in": "r²SCAN+U+rVV10 (U = 2.5 eV on Fe)", "starting_structure": "a calculated one from the Alexandria database"}, "values": {"filled_shells": {"K 3p": {"electrons_per_atom": 6.0, "centre_eV": -12.32, "lower_mark_eV": -12.4, "upper_mark_eV": -12.3}, "Cd 4d": {"electrons_per_atom": 10.0, "centre_eV": -7.62, "lower_mark_eV": -7.8, "upper_mark_eV": -7.0}, "Fe 3d": {"electrons_per_atom": 6.2, "centre_eV": -3.49, "lower_mark_eV": -5.2, "upper_mark_eV": -0.3}, "Cl 3p": {"electrons_per_atom": 5.7, "centre_eV": -2.3, "lower_mark_eV": -4.3, "upper_mark_eV": -1.3}}, "shares_within_0.3_eV_of_the_valence_band_top_percent": {"Fe 3d": 84, "Cl 3p": 15, "the rest": 1}, "shares_within_0.3_eV_of_the_conduction_band_bottom_percent": {"Fe 3d": 62, "Cl 3p": 8, "the rest": 30}, "shares_of_the_highest_filled_state_percent": {"Fe 3d": 80, "Cl 3p": 19, "the rest": 1}, "shares_of_the_lowest_empty_state_percent": {"Fe 3d": 56, "Cl 3p": 6, "the rest": 38}}, "ground_state": {"method": "r²SCAN+U+rVV10", "program": "our DFT code", "energy_above_hull_meV_per_atom": 33, "magnetic_order": "antiferromagnetic"}, "notes_on_the_results": {"notes": ["The highest energy at which K 3p holds most of the states is −12.19 eV, and the next band begins 4.30 eV above that.", "The remaining notes are on the crystal's structure and ground state.", "The crystal's relaxation began in space group R-3 with 10 atoms in the primitive cell, and didn't keep that symmetry.", "The electrons with a U may settle in several states, and this is the lowest that a search found in this cell."]}, "run_times": {"this_property": ["Our DFT code, r²SCAN+U+rVV10 single point with density of states (20 atoms, 48 k-points, 384-point k-mesh for the density of states, spin-polarised): 2.9 min on 16 vCPUs (Intel Xeon)."]}}